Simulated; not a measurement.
{"formula": "SrRhGe", "space_group": "P2_13", "property": "orbital make-up of the electronic states", "method": {"name": "r²SCAN, with Löwdin's projections of the states", "program": "our DFT code", "known_error": "In our tests on 61 crystals, our DFT code and VASP agreed within 0.05 eV on a centre and 1 point on a share nine times in ten, but another choice of orbitals often changes a share by 10 to 60% of itself, and typically moves a centre by 0.1 eV, or by 0.3 for an early metal's d and 0.7 for a metal's p."}, "notes": ["Our DFT code projects the states on free atoms' orbitals, made orthogonal by Löwdin's method, and our own script averages over energy, so counts and shares are approximate.", "A shell's centre is the mean energy of the middle 80% of its filled states, over all its element's atoms, and its marks are the means around their 10% and 90% points. Its count includes its share of the bonds, so a formally empty shell has one too.", "Energies are from the Fermi level, and states are counted down to −12 eV, or −17 for Ge 4s and Ge 4p. A shell may have gaps between its marks, so its centre is a mean and needn't be a level. Weight in a distant band can pull a mark far out, and the centre too.", "Densities of states are of both spins, and are converged to about 5%, except beside narrow peaks and in dips. Those at the Fermi level are averaged over about 0.1 eV, so beside a steep edge they take in its tail.", "The rest of the states lies in shells that aren't named, such as most elements' outer s, or in no orbital, as between the atoms. Most metals' empty p shells aren't projected on, so their neighbours' counts and shares take in part of that weight.", "The empty d shell of Sr is projected on for the shares, and not for the counts.", "The d shell of Sr is wide enough to take in part of the neighbours' states, so its weight at the Fermi level can be too high."], "values": {"filled_shells": {"Rh 4d": {"electrons_per_atom": 8.6, "centre_eV": -2.28, "lower_mark_eV": -3.8, "upper_mark_eV": -1.0}, "Ge 4s": {"electrons_per_atom": 1.5, "centre_eV": -8.72, "lower_mark_eV": -9.3, "upper_mark_eV": -5.4}, "Ge 4p": {"electrons_per_atom": 3.1, "centre_eV": -2.69, "lower_mark_eV": -4.0, "upper_mark_eV": -0.4}}, "states_at_the_fermi_level_per_eV_per_atom": 0.8, "mean_states_per_eV_per_atom_in_ranges_from_the_fermi_level": {"−1.5 to 0 eV": 0.67, "−0.3 to 0 eV": 0.76, "0 to 0.3 eV": 0.67, "0 to 1.5 eV": 0.44}, "shares_at_the_fermi_level_percent": {"Ge 4p": 33, "Rh 4d": 32, "Sr 4d": 22, "Ge 4s": 3, "the rest": 10}, "states_at_the_fermi_level_per_eV_per_atom_of_its_element": {"Sr 4d": 0.54, "Rh 4d": 0.77, "Ge 4s": 0.067, "Ge 4p": 0.79}}, "structure": {"cell": {"a": 6.585}, "sites": [["Sr", "4a", 0.1075, 0.1075, 0.1075], ["Rh", "4a", 0.8368, 0.8368, 0.8368], ["Ge", "4a", 0.4084, 0.4084, 0.4084]], "relaxed_in": "r²SCAN", "starting_structure": "a calculated one from the Alexandria database"}, "ground_state": {"method": "r²SCAN", "program": "our DFT code", "energy_above_hull_meV_per_atom": 49, "magnetic_order": "none"}, "notes_on_the_results": {"notes": ["Within 1.5 eV of the Fermi level the density of states, per eV and atom and averaged over about 0.1 eV, is highest (1.17) at −1.35 eV. It stays above half of that from −2.18 to −1.12 eV, which reaches beyond those 1.5 eV. Within 1.5 eV of the Fermi level it is lowest (0.19) at +0.90 eV.", "The remaining notes are on the crystal's structure and ground state.", "The crystal lies 49 meV per atom above another structure of this formula, one from OQMD in space group P4/nmm."]}, "run_times": {"this_property": ["Our DFT code, r²SCAN single point with density of states, 2 runs (12 atoms, 6×6×6 k-mesh, 10×10×10 k-mesh for the density of states): 34 to 58 s each on 16 vCPUs.", "Of these, the runs added for the analysis of the shells (methods run: r²SCAN) used 9.1 vCPU-minutes.", "Of these, the runs added for the analysis of the Fermi level (methods run: r²SCAN) used 15 vCPU-minutes.", "A calculation may also rest on runs that weren't added for it."]}}